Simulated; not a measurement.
{"formula": "BaZn2As2", "space_group": "Pnma", "property": "relaxed structure and ground state", "method": {"name": "rev-vdW-DF2", "program": "VASP 6.6.1", "in_general": "The crystal is relaxed with density functional theory in VASP, a plane-wave PAW code, using rev-vdW-DF2, a nonlocal van der Waals functional, with spin. DFT starts from a learned potential's guess (PET-MAD or PET-OMat) where that lies near the starting structure, and from the starting structure too where the guess goes far. A few collinear magnetic orders are tried wherever a moment survives, and the relaxation keeps the starting symmetry unless such an order lowers it. All this is at 0 K, for perfectly ordered crystals, without zero-point energy, spin–orbit coupling or a Hubbard U. VASP gives the energies, forces and stresses, and our own optimiser moves the atoms and the cell, with the stress corrected for the finite cutoff."}, "values": {"volume_Å3_per_atom": 23.17, "density_g_per_cm3": 5.99, "formation_energy_eV_per_atom": -0.723, "band_gap_eV": 0.24, "least_direct_gap_eV": 0.24, "magnetic_order": "none"}, "structure": {"cell": {"a": 9.986, "b": 4.259, "c": 10.893}, "sites": [["Ba", "4c", 0.2471, 0.25, 0.3263], ["Zn", "4c", 0.0503, 0.25, 0.6185], ["Zn", "4c", 0.0988, 0.25, 0.0499], ["As", "4c", 0.3508, 0.25, 0.0389], ["As", "4c", 0.4775, 0.25, 0.6602]], "relaxed_in": "rev-vdW-DF2", "starting_structure": "a measured one from the Crystallography Open Database", "before_relaxation": {"space_group": "Pnma", "cell": {"a": 10.01, "b": 4.246, "c": 10.91}, "sites": [["Ba", "4c", 0.2465, 0.25, 0.3248], ["Zn", "4c", 0.0498, 0.25, 0.6154], ["Zn", "4c", 0.0964, 0.25, 0.05], ["As", "4c", 0.348, 0.25, 0.0386], ["As", "4c", 0.4792, 0.25, 0.6618]]}}, "measured": ["Measured at an unlisted temperature: a = 10.010 Å, b = 4.246 Å and c = 10.910 Å (Zeitschrift für Naturforschung B 33, 151, 1978; COD 7221354). The relaxed volume is 0.1% smaller. In the measured cell, the relaxed fractional coordinates put every atom within 0.04 Å of its measured place."], "notes_on_the_results": {"notes": ["Relaxed BaZn₂As₂: space group Pnma, 20 atoms in the primitive cell, 23.17 Å³ per atom, 5.99 g/cm³", "Neighbours: Ba has 7 As at 3.29 to 3.58 Å and 3 Zn (1 at 3.35 and 2 at 3.58 Å) [2 more As at 4.22 to 4.30 Å]. Zn1 has 4 As (2 at 2.50, 1 at 2.52 and 1 at 2.63 Å) [ZnAs₄, with angles of 94, 114, 116 and 117°]. Zn2 has 4 As (1 at 2.52, 2 at 2.56 and 1 at 2.59 Å) and 2 Zn at 3.10 Å [ZnAs₄ tetrahedron, angles 106 to 115°]. As1 has 4 Zn (2 at 2.50, 1 at 2.52 and 1 at 2.63 Å) and 3 Ba (2 at 3.29 and 1 at 3.30 Å). As2 has 4 Zn (1 at 2.52, 2 at 2.56 and 1 at 2.59 Å) and 4 Ba (2 at 3.48 and 2 at 3.58 Å).", "Formation energy: −0.723 eV per atom, from bcc Ba (space group Im-3m), hcp Zn (space group P6_3/mmc) and grey As (space group R-3m).", "Magnetism: no moments survive from a start with parallel spins.", "Band gap (rev-vdW-DF2): 0.24 eV, direct, at Γ."]}, "run_times": {"this_calculation": ["VASP, rev-vdW-DF2 single point, 3 runs (20 atoms): from 2.3 min (12 k-points, spin-polarised, light settings) to 3.4 min (48 k-points) on 32 vCPUs (AMD EPYC), summing to 8.9 min.", "The learned potential PET-OMat, finite-difference Hessian to precondition DFT's relaxation (20 atoms): 8 s on 4 vCPUs (Intel Xeon).", "VASP, rev-vdW-DF2 relaxation (20 atoms, 24 k-points, 3 steps): 4.4 min on 32 vCPUs (AMD EPYC).", "VASP, rev-vdW-DF2 single point with band energies (20 atoms, 40 k-points, bands at 88 k-points): 6.2 min on 32 vCPUs (AMD EPYC).", "Together these used 10 vCPU-hours."]}}